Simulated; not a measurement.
{"formula": "VNi9Ga2", "space_group": "P4/mmm", "property": "optical response and colour of a metal", "method": {"name": "r²SCAN", "program": "dft", "known_error": "In our tests on 21 metals, its reflectance near 633 nm missed the measured one by 4 percentage points in the median, but by 19 to 28 in copper, TiN and AuAl₂, and in an earlier test by 38 in VN."}, "notes": ["The spectrum is that of independent particles, without local fields or spin–orbit coupling. The free electrons' damping isn't calculated, but taken as 0.1 eV. The transitions between bands are smeared by 0.1 eV, and their lifetimes, which would smooth peaks and dips, are left out.", "A reflectance is a flat surface's at normal incidence, and the colour is that of its mirror reflection in daylight. They and ε are means over polarisations. The film is free-standing and has that mean ε, and the sunlight is AM1.5G. The sphere is far smaller than the wavelength, and a value for a range is a mean over photon energy.", "These are the figures of the magnetic order that is given, and can change much with that order. The plasma energy and colour can be far off if the moments are false.", "The lowest plasmon is taken as the first energy at which ε₁ rises through zero with an ε₂ under 2, or under 5 if that zero is sharp. The strongest peak of energy loss can lie far higher. Over 8 eV ε₁ often grazes zero, so the plasmon can be many eV wide, and another zero could have counted. Its energy hasn't been tested against measurement."], "caution": "The crystal's structure or ground state is in some doubt; see the notes after the results.", "values": {"unscreened_plasma_energy_of_free_electrons_eV": 2.45, "least_unscreened_plasma_energy_over_polarisations_eV": 2.21, "polarisation_of_plasmon_and_onset": "across c", "lowest_plasmon_eV": 13.29, "interband_onset_eV": null, "reflectance_percent": {"450 nm": 65, "550 nm": 68, "633 nm": 69, "650 nm": 70}, "permittivity_at_633_nm": {"ε1": -13, "ε2": 32}, "interband_ε2": {"0.5 eV": 49, "0.75 eV": 65, "1 eV": 75, "1.25 eV": 72, "1.5 eV": 58, "2 eV": 31, "3 eV": 13, "5 eV": 6.5}, "plasmonic_quality_−ε1/ε2_at_633_nm": 0.42, "colour_CIELAB": {"L*": 86, "a*": -1, "b*": 3, "C*": 3}, "sunlight_absorbed_by_an_opaque_piece_percent": 32, "daylight_through_a_10_nm_film_percent": 14, "width_of_hyperbolic_range_eV": 0.0, "absorption_of_a_small_sphere_in_water_um2_per_um3": {"400 to 700 nm": 12, "700 to 1350 nm": 2.3}, "mean_interband_ε2_from_800_to_2500_nm": 67}, "structure": {"cell": {"a": 3.535, "c": 10.528}, "sites": [["V", "1a", 0, 0, 0], ["Ni", "1c", 0.5, 0.5, 0], ["Ni", "2e", 0, 0.5, 0.5], ["Ni", "2h", 0.5, 0.5, 0.3321], ["Ni", "4i", 0, 0.5, 0.1623], ["Ga", "2g", 0, 0, 0.3342]], "relaxed_in": "r²SCAN", "starting_structure": "a calculated one, made by putting other elements into a structure from the Materials Project or the Crystallography Open Database and relaxing it with the learned potential PET-OMat"}, "ground_state": {"method": "r²SCAN", "program": "dft", "energy_above_hull_meV_per_atom": 0, "magnetic_order": "ferrimagnetic", "kind_of_order_is_decided_in_this_method": false}, "notes_on_the_results": {"notes": ["The free electrons' plasma energy is 2.45 eV (2.6 across c and 2.2 along c). The plasmon is given for light polarised across c, where the crystal conducts best. That polarisation's ε₁ first rises through zero at 0.27 eV, but with an ε₂ of 63 that is too damped to count as a plasmon. The lowest zero that is sharp, or has little loss, is the plasmon at 13.29 eV.", "Up to 8 eV, the mean ε₂ of the transitions between bands has local peaks of 76 at 1.1 eV and 7.8 at 6.1 eV. For light polarised across c, the ε₂ of the transitions between bands is already over 1 at 0.3 eV, the lowest energy that is looked at, so no onset is given. A clear window, in which it stays under 1 just above the plasmon, is looked for only where the plasmon lies under 5 eV.", "At 633 nm, depending on the polarisation, it reflects 71% across c and 65% along c, a contrast of 6 points.", "The absorption of a small sphere of it in water has no strong, clear peak between 0.5 and 5 eV, but rises to 76 μm² per μm³ by 5 eV. The sphere's plasmon needs ε₁ near −3.5 and a small ε₂.", "From 5.60 eV to 5.68 eV, ε₁ is negative for one polarisation and positive for another. But to count as hyperbolic it has to be larger in size than ε₂ in both, and no such range is 0.05 eV wide. Within that stretch it comes nearest at 5.64 eV, where ε is 0.14 + 6.2i across c and −0.13 + 6.4i along c.", "The remaining notes are on the crystal's structure and ground state.", "The magnetic order is undecided, since the lowest states are too close to rank with confidence. DFT often gives a metal weak moments that the real one lacks, so this one's may not be real."]}, "run_times": {"this_property": ["r²SCAN single point with independent-particle optics (12 atoms, 784 k-points, 196-point k-mesh for the optics, 197 bands, k·p interpolation between the k-points, spin-polarised): 70 s on 16 vCPUs (AMD EPYC)."]}}